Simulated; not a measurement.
{"formula": "Ca2MnO4", "space_group": "Cmce", "property": "infrared spectrum", "method": {"name": "r²SCAN+U (U = 1.7 eV on Mn), from the harmonic vibrations at Γ and the Born charges, with those charges from Berry phases, and with the electronic permittivity in HSE06", "program": "dft", "known_error": "In our tests of r²SCAN on 200 measured infrared and Raman lines of 41 crystals, half of the frequencies were within 1.6% and nine in ten within 7%, soft ones worst, but no intensity was compared with a measurement; none of those tests was on a magnet."}, "notes": ["In our tests HSE06's electronic permittivity was 5% below the measured one in MnO, and 7 to 25% below PBEsol+U's in four oxides.", "By symmetry, the optical modes are 4Ag + 5B1g + 5B2g + 4B3g, seen in Raman spectra alone; 7B1u + 7B2u + 3B3u, seen in infrared spectra alone; and 4Au, seen in neither.", "Only a few kinds of bond are examined in naming a mode's motion, so it may also stretch others.", "The lines are at their harmonic, transverse frequencies. Stability away from Γ wasn't calculated. Intensities are areas, averaged over directions and for a mole of the formula as it's written. A relative one has the largest as 100, and is null where symmetry forbids the line. Brackets give the direction of the field that is absorbed. Only the main shares of the kinetic energy are given.", "The remaining notes are on the crystal's structure and ground state.", "In our tests on oxides, the gap in r²SCAN with a U missed measured ones by 0.5 eV on average, and was about as often too wide as too narrow.", "r²SCAN+U can choose the wrong magnetic order, or give one to a crystal that really has none."], "caution": "Some of these results are doubtful; see the notes after them.", "values": {"infrared_active_lines": 17, "strongest_line_cm-1": 412, "its_intensity_km_per_mol": 1717, "total_intensity_km_per_mol": 8978, "highest_polar_longitudinal_frequency_cm-1": 826, "lines": [{"frequency_cm-1": 69, "symmetry": "B1g", "relative_intensity": null, "raman_active": true, "kinetic_energy": "O 70%, Ca 30%"}, {"frequency_cm-1": 109, "symmetry": "B2g", "relative_intensity": null, "raman_active": true, "kinetic_energy": "O 52%, Ca 48%"}, {"frequency_cm-1": 132, "symmetry": "B1u (∥ c)", "relative_intensity": 12, "raman_active": false, "kinetic_energy": "Ca 83%"}, {"frequency_cm-1": 143, "symmetry": "B1g", "relative_intensity": null, "raman_active": true, "kinetic_energy": "Ca 96%"}, {"frequency_cm-1": 157, "symmetry": "B2g", "relative_intensity": null, "raman_active": true, "kinetic_energy": "Ca 89%"}, {"frequency_cm-1": 157, "symmetry": "B2u (∥ b)", "relative_intensity": 20, "raman_active": false, "kinetic_energy": "Ca 73%, O 19%"}, {"frequency_cm-1": 194, "symmetry": "B1u (∥ c)", "relative_intensity": 17, "raman_active": false, "kinetic_energy": "Ca 61%, O 27%"}, {"frequency_cm-1": 200, "symmetry": "Au", "relative_intensity": null, "raman_active": false, "kinetic_energy": "Ca 77%, O 18%"}, {"frequency_cm-1": 205, "symmetry": "B2u (∥ b)", "relative_intensity": 8, "raman_active": false, "kinetic_energy": "Ca 67%, O 26%"}, {"frequency_cm-1": 214, "symmetry": "Ag", "relative_intensity": null, "raman_active": true, "kinetic_energy": "O 81%, Ca 19%"}, {"frequency_cm-1": 236, "symmetry": "B1g", "relative_intensity": null, "raman_active": true, "kinetic_energy": "Ca 70%, O 30%"}, {"frequency_cm-1": 251, "symmetry": "B1u (∥ c)", "relative_intensity": 1, "raman_active": false, "kinetic_energy": "O 87%"}, {"frequency_cm-1": 266, "symmetry": "B3g", "relative_intensity": null, "raman_active": true, "kinetic_energy": "Ca 98%"}, {"frequency_cm-1": 283, "symmetry": "B2u (∥ b)", "relative_intensity": 0, "raman_active": false, "kinetic_energy": "O 88%"}, {"frequency_cm-1": 288, "symmetry": "B1g", "relative_intensity": null, "raman_active": true, "kinetic_energy": "O 98%"}, {"frequency_cm-1": 288, "symmetry": "B2g", "relative_intensity": null, "raman_active": true, "kinetic_energy": "O 92%"}, {"frequency_cm-1": 289, "symmetry": "B2g", "relative_intensity": null, "raman_active": true, "kinetic_energy": "Ca 53%, O 47%"}, {"frequency_cm-1": 296, "symmetry": "B3u (∥ a)", "relative_intensity": 16, "raman_active": false, "kinetic_energy": "Ca 57%, Mn 30%"}, {"frequency_cm-1": 307, "symmetry": "B1u (∥ c)", "relative_intensity": 5, "raman_active": false, "kinetic_energy": "O 73%, Mn 21%"}, {"frequency_cm-1": 318, "symmetry": "B2u (∥ b)", "relative_intensity": 14, "raman_active": false, "kinetic_energy": "O 58%, Mn 36%"}, {"frequency_cm-1": 320, "symmetry": "Au", "relative_intensity": null, "raman_active": false, "kinetic_energy": "Mn 82%"}, {"frequency_cm-1": 345, "symmetry": "Ag", "relative_intensity": null, "raman_active": true, "kinetic_energy": "Ca 79%, O 21%"}, {"frequency_cm-1": 378, "symmetry": "B1u (∥ c)", "relative_intensity": 78, "raman_active": false, "kinetic_energy": "O 61%, Mn 35%"}, {"frequency_cm-1": 384, "symmetry": "Au", "relative_intensity": null, "raman_active": false, "kinetic_energy": "O 80%, Ca 19%"}, {"frequency_cm-1": 385, "symmetry": "B2u (∥ b)", "relative_intensity": 69, "raman_active": false, "kinetic_energy": "O 63%, Mn 31%"}, {"frequency_cm-1": 412, "symmetry": "B3u (∥ a)", "relative_intensity": 100, "raman_active": false, "kinetic_energy": "O 56%, Mn 42%", "motion": "stretches Mn–O"}, {"frequency_cm-1": 429, "symmetry": "B1g", "relative_intensity": null, "raman_active": true, "kinetic_energy": "O 99%"}, {"frequency_cm-1": 440, "symmetry": "B2g", "relative_intensity": null, "raman_active": true, "kinetic_energy": "O 98%"}, {"frequency_cm-1": 479, "symmetry": "B1u (∥ c)", "relative_intensity": 0, "raman_active": false, "kinetic_energy": "Mn 81%"}, {"frequency_cm-1": 484, "symmetry": "B2u (∥ b)", "relative_intensity": 0, "raman_active": false, "kinetic_energy": "Mn 74%, O 20%"}, {"frequency_cm-1": 487, "symmetry": "Au", "relative_intensity": null, "raman_active": false, "kinetic_energy": "O 88%", "motion": "stretches Mn–O"}, {"frequency_cm-1": 487, "symmetry": "B3g", "relative_intensity": null, "raman_active": true, "kinetic_energy": "O 99%"}, {"frequency_cm-1": 507, "symmetry": "B3u (∥ a)", "relative_intensity": 19, "raman_active": false, "kinetic_energy": "O 98%"}, {"frequency_cm-1": 518, "symmetry": "B3g", "relative_intensity": null, "raman_active": true, "kinetic_energy": "O 99%", "motion": "stretches Mn–O"}, {"frequency_cm-1": 579, "symmetry": "Ag", "relative_intensity": null, "raman_active": true, "kinetic_energy": "O 99%", "motion": "stretches Mn–O"}, {"frequency_cm-1": 616, "symmetry": "B1u (∥ c)", "relative_intensity": 82, "raman_active": false, "kinetic_energy": "O 94%", "motion": "stretches Mn–O"}, {"frequency_cm-1": 617, "symmetry": "B2u (∥ b)", "relative_intensity": 81, "raman_active": false, "kinetic_energy": "O 94%", "motion": "stretches Mn–O"}, {"frequency_cm-1": 694, "symmetry": "Ag", "relative_intensity": null, "raman_active": true, "kinetic_energy": "O 100%", "motion": "stretches Mn–O"}, {"frequency_cm-1": 838, "symmetry": "B3g", "relative_intensity": null, "raman_active": true, "kinetic_energy": "O 100%", "motion": "stretches Mn–O"}]}, "structure": {"cell": {"a": 12.068, "b": 5.169, "c": 5.169}, "sites": [["Ca", "8d", 0.3514, 0, 0], ["Mn", "4a", 0, 0, 0], ["O", "8d", 0.161, 0, 0], ["O", "8f", 0, 0.2053, 0.2947]], "relaxed_in": "r²SCAN+U (U = 1.7 eV on Mn)", "starting_structure": "a calculated one from the Open Quantum Materials Database"}, "ground_state": {"method": "r²SCAN+U", "program": "dft", "energy_above_hull_meV_per_atom": 0, "magnetic_order": "antiferromagnetic"}, "notes_on_the_results": {"notes": ["The second strongest line, at 616 cm⁻¹, is 82% as strong as the strongest, so a small error could make them change places.", "The Born charges, as means over directions and each element's atoms, are 2.47 for Ca, 5.37 for Mn and −2.58 for O. A line's dipole needn't follow from the mean Born charges, since their principal values run from 3.87 to 6.13 for Mn and from −5.47 to −1.23 for O."]}, "run_times": {"this_property": ["r²SCAN+U finite-difference Γ-point phonons with their ground state (14 atoms, 120 k-points, spin-polarised): 1.7 min on 16 vCPUs (AMD EPYC).", "r²SCAN+U single point with Berry-phase polarisation, 13 runs (14 atoms, 6×6×6 k-mesh, spin-polarised): 8 to 78 s each on 16 vCPUs, summing to 5.4 min.", "HSE06 single point (14 atoms, 36 k-points, spin-polarised): 13 s on 16 vCPUs (AMD EPYC).", "HSE06 DFPT permittivity and Born charges with their ground state (14 atoms, 36 k-points, further k-points of its own for the field's response, spin-polarised): 9.4 min on 16 vCPUs (AMD EPYC).", "Together these used 4.4 vCPU-hours."]}}